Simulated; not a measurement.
{"formula": "Cs2AgCl5", "space_group": "I4mm", "property": "band gap", "method": {"name": "HSE06, without phonons or spin–orbit coupling, but for the values that name the coupling", "program": "dft", "known_error": "In our one test on a compound with trivalent Cu, Ag or Au, the mixed-valent AgO, HSE06's gap was a few tenths of an eV narrower than the measured one, though it often overstates other metals' gaps between d levels."}, "notes": ["HSE06's band edges were sought on its k-mesh, at points where the ground state's bands lie at or near their edges, and where its own levels pointed to a narrower gap. So a place that symmetry doesn't fix is usually taken from those bands, and is only rough.", "Coordinates of k are in the reciprocal axes of the conventional cell."], "values": {"band_gap_eV": 1.04, "gap_type": "indirect", "valence_top_at": "Γ", "conduction_bottom_at": "zone-boundary point k = (0.5, 0.5, 0.5)", "least_direct_gap_eV": 1.27, "least_direct_gap_at": "near k = (0.2, 0.2, 0)", "band_gap_with_spin_orbit_eV": 1.03}, "structure": {"cell": {"a": 7.214, "c": 9.885}, "sites": [["Cs", "4b", 0, 0.5, 0], ["Ag", "2a", 0, 0, 0.2306], ["Cl", "2a", 0, 0, 0.9488], ["Cl", "8c", 0.2297, 0.2297, 0.2536]], "relaxed_in": "r²SCAN+rVV10", "starting_structure": "a calculated one from the Alexandria database"}, "ground_state": {"method": "r²SCAN+rVV10", "program": "dft", "energy_above_hull_meV_per_atom": 59, "band_gap_eV": 0.56, "magnetic_order": "none"}, "notes_on_the_results": {"notes": ["The gap with spin–orbit coupling is HSE06's, less the 0.01 eV that the coupling takes from the gap in r²SCAN on this structure.", "In hindsight, the test on AgO probably shows no error of HSE06's."]}, "run_times": {"this_property": ["HSE06 single point with band energies (8 atoms, 75 k-points, bands at 4 k-points): 30 s on 16 vCPUs (Intel Xeon).", "HSE06 single point (8 atoms, 75 k-points): 46 s on 16 vCPUs (Intel Xeon).", "r²SCAN single point, 2 runs (8 atoms): 13 s (75 k-points) and 16 s (144 k-points) on 4 vCPUs (Intel Xeon).", "r²SCAN single point with band energies, 2 runs (8 atoms, 5×5×5 k-mesh): 16 s (bands at 21 k-points) and 24 s (bands at 61 k-points) on 4 vCPUs (Intel Xeon).", "r²SCAN+SOC single point with band energies (8 atoms, 75 k-points, with a search for the band edges over many further k-points): 23 s on 16 vCPUs (Intel Xeon).", "Together these used 31 vCPU-minutes.", "Of these, the runs added for a study of the band edges with spin–orbit coupling (methods run: r²SCAN, r²SCAN+SOC) used 11 vCPU-minutes.", "A calculation may also rest on runs that weren't added for it."]}}